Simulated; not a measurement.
{"film": "amorphous Ga–Sn oxide (Ga:Sn = 1:1)", "defect": "an oxygen vacancy", "series": "Oxygen vacancies in amorphous Ga–Sn oxide (Ga:Sn = 1:1), from site to site", "method": "Plane-wave PAW DFT in our DFT code, at the one k-point (¼, ¼, ¼) and at the film's own fixed lattice. r²SCAN found the structures, with the middle of a smooth cutoff at 330 eV in the searches and then at 540 eV. HSE06, DD-PBE0 and HISS are single points at those structures, at 510 eV. DD-PBE0 has 1/ε∞ = 0.279 of exact exchange, by the film's calculated ε∞, and HISS is a double range-separated hybrid. An even number of electrons was relaxed without spin, and then tested for a lower magnetic state in r²SCAN, but in the hybrids only at saddles with a narrow gap. \"HSE06, relaxed\" is no single point, but has each structure converged again in HSE06. At each charge DFT relaxed starting structures about the site, and for a full shell that stayed there a learned potential proposed more. The lowest form at the site was taken, which needn't be the lowest in the cell. Where hops were searched, it then settled, step by step, into any lower minimum that it reaches with its electrons kept, either over less than 0.2 eV or, if that minimum is no hop away, by a way no higher than its lowest hop. Values are for the settled form unless they say otherwise. A vacancy lies at that O site of the perfect film which is left over when all O are matched to those by the least movement, so it can move while trapped electrons stay on some of the same metals. An ionised one often settles at another site, and its main level then includes that move. Annealing, which wasn't done, would let an ionised one find lower sites and the glass close up further about it, and so raise its levels. Where no other start held two electrons, some moved metals or an O by 1 to 3 Å to make room for them, and how fast such a form arises is unknown. A formation energy has the Fermi level at the conduction edge, counts O from ½O₂ and H from ½H₂ at rest, and has Kumagai and Oba's correction for a charge's images. A level (q/q′) is the Fermi level at which those charges tie. Levels are counted from the same method's conduction edge in the perfect cell, with its atoms at rest, so a negative one is in the gap and a positive one in the band. That edge is at Γ, from a 2×2×2 mesh. Electrons that spread over more than a quarter of the atoms are the band's, and give no value. Atoms' shares and charges, lengths and harmonic wavenumbers are r²SCAN's. A free energy adds the ideal gas and three modes for each atom that comes or goes, and no other change in the film's vibrations or edges. To see whether the glass itself had relaxed, each full shell's form was undone, with any missing O put back in the best of up to 25 holes. A form one hop away wasn't, and may include such a gain. It's the end of one of the lowest few hops, and others may end lower. A metal counts as bonded to O and to H within 2.35 and 2.2 Å for Ga and 2.6 and 2.35 Å for Sn. A bond to O is broken or made if it passes that by 0.15 Å on both sides. Coordinates are in Å from the O, the vacant site, the H or the middle of two H.", "film's_making": "The film is modelled by 6 cubic and periodic cells of 154 atoms, with no surface and no hydrogen of their own. They're fully oxidised (Ga at +3, Sn at +4), so no cation dopes them, and they have no carriers. A learned potential cooled each from a melt, at 30 K/ps from 1,900 to 700 K, at no pressure. Its cations began mixed at random, and cells so small can't show whether they would separate. r²SCAN relaxed the cells to zero pressure, though a cube keeps a shear stress, mostly of 1 to 2 GPa, and aged them: it put a vacancy (neutral, and +2) or a proton at each O, or a hydride beside each metal atom, relaxed, undid that and relaxed again, and kept forms that were over 0.04 eV lower with no O–O or metal–metal bond. A wider search can still find lower ones. A sputtered or ALD film isn't made so, and its structure may differ.", "known_errors": "A random sample of defects was repeated, across some tens of amorphous oxides of In or Sn with various other cations. At the same structures, 34 r²SCAN levels differed in VASP by 0.03 eV, and 70 formation energies by 0.05 (root mean squares; 2 and 4% of the gap). From each method's conduction edge, 136 levels lay on average 0.53 eV higher in r²SCAN than in the RPA with G₀W₀'s edge, and 0.38 higher in HSE06 (20 and 14% of G₀W₀'s gap). DD-PBE0's and HISS's differed from the RPA's by 2 and 4% of it (root mean squares), though their gaps are 19 and 23% wider. None of those was a one-electron level, or that of a hydroxyl's own search. The following tests are of the same methods in amorphous In–Ga–Zn oxides, and not in this film. At 34 sites r²SCAN's search was repeated with twice the effort and another seed. Of their 60 forms, 49 kept their energy within 0.05 eV. Seven came out lower, by up to 0.4 eV (about 30% of r²SCAN's gap), and four higher, by up to 0.75. Forms in five compositions were relaxed again in cells eight times as large, in r²SCAN at the lower cutoff and with no new search. Some bare vacancies then gave their electrons to the band, and fell by 0.4 to 1.5 eV (30% of r²SCAN's gap or more), so the small cell can hold forms that a film wouldn't. They were all three neutral ones whose filled level lay within 0.3 eV of the conduction edge, three of 13 from there to 0.7, and seven of nine at +1 within 0.6, but none of 13 deeper forms. With electrons kept at the defect, 39 levels moved by 0.05 eV (root mean square; 4% of that gap), and 81 formation energies by 0.06, but 20 others, in which more than five atoms move over 0.5 Å, by 0.18 (15%). Where the ionised vacancy barely stays at its site, how far it settles depends on the search. ", "lab_check": "Nothing that this method gives for defects in this film has been checked against measurements. Against six measured amorphous oxides with Sn or Mg, HSE06's gaps were on average 31% too narrow, and HISS's and DD-PBE0's 12 and 15% off (root mean squares). What follows is of the same method in oxides of In, Ga and Zn alone. We found no measured thermodynamic level or formation energy of this defect in an amorphous film, so those and their trends with composition are unchecked. In crystalline ZnO, each method makes the vacancy deep, with no stable +1 charge, as is observed. Its filled level's depth there was 32% (1.0 eV) less than its absorption peak's energy in HSE06, which misses our bar of 0.8 eV, and 9 to 11% less in DD-PBE0 and HISS. With no bar set, 53 neutral vacancies' filled levels in amorphous InGaZnO₄ were compared with the mean optical depths of states in two sorts of transistor, which were put down to vacancies only by comparison with DFT. On average HSE06's were 17 and 31% too shallow, DD-PBE0's 36 and 13% too deep, and HISS's within 15%. HSE06's gap of amorphous InGaZnO₄ is 21% under measured ones, and DD-PBE0's and HISS's are 8 to 9% over.", "cell": {"atoms": "Ga28 Sn28 O98", "side_Å": 12.46, "film's_density_g/cm³": 5.95}, "site": "cell 2, site 148 (GaSn2), an O that was chosen at random, apart from its cell's others", "that_O_in_the_perfect_film": {"its_metals_(and_how_many_O_each_has)": "Ga at 1.94 Å (4 O), Sn at 2.02 Å (6 O), Sn at 2.05 Å (6 O)", "Bader_charge_e": -1.29, "electron's_potential_energy_over_the_mean_at_O_eV": -0.5, "atoms_within_3.5_Å_xyz": "O 0.00 0.00 0.00; Ga 0.84 -0.60 -1.63; Sn -1.70 0.80 -0.75; Sn -0.29 -1.94 0.61; O -0.91 -0.43 -2.30; O 1.48 -2.07 -0.76; O -1.75 1.79 1.04; O 1.62 1.27 2.02; O 1.45 -1.70 1.93; O -0.66 2.43 -1.67; O -1.79 -1.57 1.90; O -1.23 -2.67 -0.94; O 1.54 0.78 -2.61; Sn -0.14 2.33 2.47; Ga 2.96 1.51 0.82; Ga 1.28 -0.29 3.19; O -3.45 -0.12 -0.11; O 3.47 -0.21 0.38; O -0.44 0.54 3.43"}, "cell's_gap_eV": {"r²SCAN": 1.68, "HSE06": 2.74, "DD-PBE0": 3.73, "HISS": 3.74, "HSE06, relaxed": 2.8}, "calculated_static_permittivity_in_the_correction": 12.2, "charges": [{"charge": "+2", "starting_structures": "31, of which 9 went to another place or bonding", "has_settled_at_another_O_site": {"its_metals_(and_how_many_O_each_has)": "Ga at 1.79 Å (4 O), Ga at 1.88 Å (4 O), Sn at 2.14 Å (6 O)", "Bader_charge_e": -1.28, "electron's_potential_energy_over_the_mean_at_O_eV": -0.31}, "from_the_chosen_site_Å": 2.51, "film's_change": {"furthest_move": "O by 2.06 Å", "move_over_0.5_Å": "3 O and 1 Ga", "bonds_broken": "3 Ga–O", "bonds_made": "1 Ga–O and 2 Sn–O"}, "atoms_within_3.5_Å_xyz": "O 0.75 0.37 1.82; Ga -0.15 0.33 -2.13; Sn -0.89 1.44 1.67; O 2.17 1.16 -0.48; O -0.49 -2.15 1.19; Ga 2.44 0.01 0.91; O -0.32 2.07 -1.89; O 0.16 2.91 0.64; O -1.99 0.11 -2.25; O -2.26 1.99 0.29; Sn 0.58 -1.49 2.68; O 0.57 -1.04 -2.89; O 2.33 -1.75 1.46; O -2.56 0.35 2.18", "formation_energy_eV": {"r²SCAN": 3.93, "HSE06": 4.15, "DD-PBE0": 5.05, "HISS": 5.25, "HSE06, relaxed": 4.25}, "of_which_the_images'_correction_in_r²SCAN_eV": 0.45, "a_lower_form_one_hop_away": {"hop": "the vacancy moves", "barrier_in_r²SCAN_eV": 1.11, "formation_energy_eV": {"r²SCAN": 3.14, "HSE06": 3.31, "DD-PBE0": 4.2, "HISS": 4.38, "HSE06, relaxed": 3.4}, "notes": ["This site's list of hops leaves it out, as its search keeps only one for each place and each highest saddle.", "As an exception, this one was undone too, in r²SCAN at the lower cutoff, which showed no gain of the film's own of over 0.05 eV."]}, "formation_energy_at_the_chosen_site,_before_it_settles_eV": {"r²SCAN": 4.22, "HSE06": 4.33, "DD-PBE0": 5.26, "HISS": 5.49, "HSE06, relaxed": 4.41}}, {"charge": "+1", "starting_structures": "4", "trapped_electrons": {"of_the_highest_filled_level": "Sn with 5 O has 20% (and gains 0.41 e), Sn with 5 O has 14% (and gains 0.32 e)", "closest_of_those_metals": "Sn–Sn at 3.12 Å, against 3.37 in the perfect film"}, "film's_change": {"furthest_move": "O by 1.46 Å", "move_over_0.5_Å": "2 O and 1 Ga", "bonds_broken": "2 Ga–O and 1 Sn–O", "bonds_made": "1 Ga–O"}, "trapped_electrons'_Kohn–Sham_level_eV": {"r²SCAN": -1.32, "HSE06": -1.94, "DD-PBE0": -2.85, "HISS": -2.61, "HSE06, relaxed": -1.88}, "formation_energy_eV": {"r²SCAN": 3.61, "HSE06": 3.6, "DD-PBE0": 4.1, "HISS": 4.36, "HSE06, relaxed": 3.62}, "of_which_the_images'_correction_in_r²SCAN_eV": 0.07}, {"charge": "0", "starting_structures": "26", "trapped_electrons": {"of_the_highest_filled_level": "Sn with 5 O has 18% (and gains 0.64 e), Sn with 5 O has 14% (and gains 0.51 e)", "closest_of_those_metals": "Sn–Sn at 2.83 Å, against 3.37 in the perfect film"}, "film's_change": {"furthest_move": "O by 1.40 Å", "move_over_0.5_Å": "2 O and 1 Ga", "bonds_broken": "2 Ga–O and 1 Sn–O", "bonds_made": "1 Ga–O"}, "atoms_within_3.5_Å_xyz": "Sn -1.55 0.64 -0.68; Sn -0.41 -1.74 0.34; O 1.45 -1.86 -0.83; O -0.66 -0.48 -2.42; O -1.65 1.79 1.05; O 1.54 1.21 1.86; Ga 1.15 -0.87 -2.32; O 1.47 -1.64 1.85; O -0.63 2.39 -1.63; O 1.73 0.89 -2.26; O -1.86 -1.64 1.87; O -1.24 -2.73 -1.15; Ga 1.24 -0.29 3.16; Sn -0.11 2.35 2.49; O -3.46 -0.13 -0.05; Ga 3.00 1.54 0.82; O -0.45 0.57 3.42", "trapped_electrons'_Kohn–Sham_level_eV": {"r²SCAN": -1.14, "HSE06": -1.79, "DD-PBE0": -2.68, "HISS": -2.4, "HSE06, relaxed": -1.84}, "formation_energy_eV": {"r²SCAN": 2.75, "HSE06": 2.48, "DD-PBE0": 2.55, "HISS": 2.85, "HSE06, relaxed": 2.46}}], "level_(+2/0)_from_the_conduction_edge_eV": {"r²SCAN": -0.59, "HSE06": -0.84, "DD-PBE0": -1.25, "HISS": -1.2, "HSE06, relaxed": -0.89}, "that_level_with_the_lower_forms_one_hop_away_eV": {"r²SCAN": -0.19, "HSE06": -0.41, "DD-PBE0": -0.83, "HISS": -0.77, "HSE06, relaxed": -0.47}, "stable_charge_at_the_conduction_edge,_before_any_hop": {"r²SCAN": "0", "HSE06": "0", "DD-PBE0": "0", "HISS": "0", "HSE06, relaxed": "0"}, "those_methods_agree_on_it": true, "levels_with_every_charge_at_the_chosen_site_eV": {"(+2/0)": {"r²SCAN": -0.74, "HSE06": -0.93, "DD-PBE0": -1.36, "HISS": -1.32, "HSE06, relaxed": -0.98}, "(+2/+1)": {"r²SCAN": -0.61, "HSE06": -0.73, "DD-PBE0": -1.16, "HISS": -1.12, "HSE06, relaxed": -0.79}, "(+1/0)": {"r²SCAN": -0.86, "HSE06": -1.12, "DD-PBE0": -1.55, "HISS": -1.51, "HSE06, relaxed": -1.17}}, "correlation_energy_U_there,_the_second_electron's_level_less_the_first's_eV": {"r²SCAN": -0.26, "HSE06": -0.39, "DD-PBE0": -0.39, "HISS": -0.39, "HSE06, relaxed": -0.38}, "notes": ["At charge +2, the film doesn't go back once the defect is undone, but in r²SCAN stays 0.10 eV over where it began.", "At charge +1, the program warns of unconfirmed_state in HSE06, DD-PBE0, HISS and relaxed HSE06."], "note_on_the_runs": "A run of rough relaxations has up to four, with the time of all and the steps of the longest.", "run_times": ["rough r²SCAN relaxations of a search, in our DFT code, 44 runs (153 to 154 atoms): 46 to 1,696 s each on 4 vCPUs (AMD EPYC, Intel Xeon).", "relaxations with a learned potential, and not DFT, 2 runs (153 atoms): 7 s each on one shared H100.", "r²SCAN relaxation and single point, in our DFT code, 7 runs (153 to 154 atoms): 149 to 488 s each on 8 vCPUs (AMD EPYC, Intel Xeon).", "single points in HSE06, DD-PBE0, HISS, with the search for lower states, in our DFT code, 5 runs (153 atoms): 39 to 207 s each on one H100.", "HSE06 relaxation and single point, in our DFT code, 5 runs (153 atoms): 23 to 79 s each on one H100.", "the molecule O₂ in each method, in our DFT code (2 atoms): 69 s on one H200.", "r²SCAN force constants by finite differences, in our DFT code (154 atoms): 153 s on 8 vCPUs (AMD EPYC).", "r²SCAN saddle search and single point, in our DFT code (153 atoms): 204 s on 8 vCPUs (AMD EPYC).", "single points in HSE06, DD-PBE0, HISS, with the search for lower states, in our DFT code (154 atoms): 923 s on 16 vCPUs (Intel Xeon).", "HSE06 relaxation and single point, in our DFT code (154 atoms): 581 s on 16 vCPUs (Intel Xeon).", "single points in r²SCAN, HSE06, DD-PBE0, HISS, with the search for lower states, in our DFT code (154 atoms): 2,257 s on 32 vCPUs (AMD EPYC).", "single points in HSE06, with the search for lower states, in our DFT code (154 atoms): 32 s on one H100."]}